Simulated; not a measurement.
{"series": "MoO2Cl2* + B* → MoO2Cl* + BCl* on Mo(110)", "what_changes": "the layer that covers the face", "about": "These values are gathered from the members' own records, and the series may have further members that aren't given here. A pair of members is compared in the methods that have both. The methods disagree on it if two put it in opposite orders, each by more than any stated margin, and it's otherwise too close to tell if one is within that margin. Signs are counted likewise. A percentage is null where the mean size is within the margin. Agreement between methods doesn't show that they're right.", "quantities": [{"quantity": "the top above the reactants, in eV", "methods_and_checks": ["Plane-wave PAW DFT. rev-vdW-DF2 made the structures and vibrations, from starts that learned potentials proposed, and r²SCAN+rVV10, optB88-vdW and RPBE are single points on those structures. optB88-vdW is close kin to rev-vdW-DF2, so their agreement shows little. RPBE has no dispersion, so it binds large fragments too weakly, to the slab and to each other. A star marks what is adsorbed. Energies are electronic, with no zero-point energy unless they say so. PET-MAD ran with D3 dispersion. A covered cell keeps its whole layer, and no barrier to getting through that is counted. Against 15 barriers of small molecules on Ru, Rh, Ir and NiAl, derived from measurements (three are those of functionals that match molecular beams, one of them RPBE), the mean absolute error was 0.41 eV (46% of the mean size) in rev-vdW-DF2, 0.50 (55%) in r²SCAN+rVV10, 0.35 (39%) in optB88-vdW and 0.16 (18%) in RPBE. On average rev-vdW-DF2 put the 7 from the gas 0.56 eV (77%) too low, the 5 splittings on the surface 0.29 eV (31%) too low and the 3 recombinations 0.28 eV (22%) too high. In rev-vdW-DF2, 29 differences between them of over 0.2 eV (0.87 on average) were 58% off, and 86% had the right sign. So rev-vdW-DF2 missed our pass mark (0.2 eV and 25%, with differences under 50% off and 85% right in sign). RPBE met it. Trends between faces are barely tested. No measured case had a halogen, a precursor or a large ligand, or was on Mo or a silicide. That check is of clean faces. Among spectators only two values were checked, water's binding among O on Ru and CO's barrier to burning among O on Rh (with 0.44 of a layer, against the measured 0.5), and the mean absolute error was 0.18 eV (20% of the mean size) in rev-vdW-DF2, 0.33 (37%) in r²SCAN+rVV10, 0.18 (21%) in optB88-vdW and 0.27 (30%) in RPBE. These are too few for a pass."], "members": [{"member": "none", "rev-vdW-DF2": 0.93, "r²SCAN+rVV10": 0.99, "optB88-vdW": 0.93, "RPBE": 0.93}, {"member": "B*, 26 in the cell, or 23.2 a nm²", "note": "Its own record lists doubts.", "r²SCAN+rVV10": 1.19, "optB88-vdW": 1.14, "RPBE": 1.23}]}]}